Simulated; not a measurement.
{"formula": "SnO2", "space_group": "P4_2/mnm", "property": "the elastic constants, and the bulk, shear and Young's moduli", "method": {"name": "small strains, starting from the crystal as relaxed in r²SCAN+D4", "program": "our DFT code", "run_in": "r²SCAN+D4", "as_run": ["Our DFT code strained the relaxed crystal, in r²SCAN+D4."], "in_general": "The cell is strained slightly along each independent direction, its atoms are relaxed, and the elastic constants are read from the stresses, in the ground state's own method and magnetic order. The moduli are Hill's means for a dense polycrystal at 0 K. They say how a perfect crystal gives at first, and nothing of when it yields or breaks. Our DFT code, VASP or ABINIT gives the forces and stresses, and our own scripts fit the constants to them. Outside our DFT code they also relax the atoms, and they correct VASP's stress for its cutoff."}, "notes": ["Our DFT code strained the relaxed crystal, in r²SCAN+D4."], "values": {"bulk_modulus_in_GPa": 211, "shear_modulus_in_GPa": 99, "Young's_modulus_in_GPa": 257}, "structure": {"cell": {"a": 4.748, "c": 3.197}, "sites": [["Sn", "2a", 0, 0, 0], ["O", "4f", 0.3058, 0.3058, 0]], "relaxed_in": "r²SCAN+D4", "starting_structure": "a measured one from the Crystallography Open Database"}, "notes_on_the_results": {"notes": ["Elastic constants in GPa (atoms relaxed under strains of about 1%, x along a and y in the plane of a and b): C₁₁ = 258, C₁₂ = 180, C₁₃ = 155, C₃₃ = 443, C₄₄ = 101, C₆₆ = 209.", "A polycrystal, by Hill's mean: bulk modulus 211 GPa, shear modulus 99.1 GPa, Young's modulus 257 GPa, Poisson's ratio 0.30.", "A scan of these strained cells with the program dftd4 found no sharp step in D4."]}, "run_times": {"this_calculation": ["Our DFT code, r²SCAN+D4 relaxation in a fixed cell for the elastic constants, 5 runs (6 atoms, 250 k-points): from 3 s (1 step) to 18 s (4 steps) on 4 vCPUs, summing to 60 s.", "dftd4, D4 dispersion coefficients under strain (6 atoms): 1 s on 4 vCPUs (AMD EPYC).", "Together these used 4.1 vCPU-minutes."]}}